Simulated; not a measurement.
{"formula": "MgGeAs2", "space_group": "I-42d", "property": "barrier to an ion's migration", "of": {"ion": "Mg", "charge": 2, "mechanism": "interstitial", "path": "the easiest"}, "method": {"name": "HSE06 in a supercell, on paths from nudged elastic bands in the learned potential PET-MAD", "program": "The DFT code, with UPET 0.3.1 and ASE 3.30 for the paths", "known_error": "In our tests on 21 barriers of charged defects in insulators, nearly all of them vacancies, HSE06 missed the measured one by 0.16 eV on average and was too low in 17, where r²SCAN missed by 0.13 eV."}, "notes": ["The barrier is the least energy, above the lowest form of one isolated interstitial, at which the hops that were found join into an endless path. The energy to make the interstitial, its binding to other defects, and zero-point motion are left out.", "The supercell has 64 atoms and repeats every 11.9 Å, with the crystal's lattice held. The interstitial is made by adding Mg²⁺, against a uniform background charge, so no polaron goes with it. The lattice is r²SCAN's, and HSE06's own could give another barrier. The potential has no notion of charge, so its own energies may be those of another charge.", "The potential's own figures, the hops' lengths and the size corrections come from structures that the learned potential PET-MAD relaxed and DFT didn't. The potential was trained on r²SCAN, and has no notion of charge.", "Each energy has its own size correction, for the strain between the defect and its periodic copies, which the potential finds in a cell of 320 atoms.", "HSE06 samples the supercell's whole zone with one special k-point.", "The search follows a limited number of forms and hops, and can miss a lower path.", "Fixed settings of the search for hops, unless a run says otherwise: BFGS relaxes the defect's forms to 0.015 eV/Å or for 150 steps, whichever comes first. Each hop is first relaxed halfway along, in up to 5 of the roomiest ways past the atoms in between. Only hops that may bear on a barrier, and a few more, get a band, by one of those ways. Another way gets one only if its middle lies below that band's top, so a lower way can be missed. A band starts with 5 to 9 images between its ends, and has springs of 1 eV/Å² and the improved tangent. FIRE moves it to 0.3 eV/Å or for 25 steps, and then, with its top image climbing and looser limits for the others, to 0.04 eV/Å or for 80 steps. A band that passes a resting place is split there. A top image that hasn't settled is then moved on its own, by BFGS. A hop is given up if its ends relax to other places, if over 0.12 eV/Å is left on its top image, or if an atom jumps over 2.2 Å between images. In a larger cell BFGS relaxes each form and saddle to 0.01 eV/Å or for 110 steps, with a saddle kept from moving along its band. Any band still running 120 minutes into the search is stopped, and so is any relaxation at 180 minutes.", "Fixed settings of DFT's correction of a hop: it takes up to 10 quasi-Newton steps, which start from the potential's force constants and move no atom over 0.2 Å. They end once the next is predicted to change the energy by under 0.02 eV, or 0.06 after the last that is allowed, and that change is added. A saddle whose first forces reach 0.15 eV/Å (rms) is also tested by a step off it, if any step is left. HSE06 takes its own such steps after the semilocal functional's, from that one's geometry and force constants wherever it has settled the cell.", "The remaining notes are on the crystal's structure and ground state.", "The gap in r²SCAN is typically 20 to 30% too narrow, by our tests."], "values": {"barrier_eV": 0.48, "path_crosses_the_crystal": "in all three directions", "hops_calculated_in_DFT": [{"between": "form B and form B", "atoms_move_by_Å": [2.46, 2.46], "saddle_above_the_lowest_form_eV": 0.48}, {"between": "form B and form B", "atoms_move_by_Å": [2.46, 2.46], "saddle_above_the_lowest_form_eV": 0.5}], "neighbours_of_the_ion_that_moves_farthest": {"at_the_limiting_saddle": "4 As at 2.62 to 2.86 Å, 2 Mg at 2.87 to 2.94 Å and 2 Ge at 2.91 to 3.04 Å", "nearest_other_atom_there": "As at 3.21 Å", "nearest_As_there_had_they_not_moved": "2.67 to 2.99 Å"}, "size_correction_in_the_barrier_eV": 0.01, "by_the_learned_potential_alone": {"barrier_eV": 0.5, "energies_along_the_limiting_hop_without_size_correction_eV": [0.17, 0.37, 0.48, 0.47, 0.44, 0.33, 0.17], "limiting_hop_bows_by_Å": 0.2}}, "structure": {"cell": {"a": 5.962, "c": 11.097}, "sites": [["Mg", "4a", 0, 0, 0], ["Ge", "4b", 0, 0, 0.5], ["As", "8d", 0.2752, 0.25, 0.125]], "relaxed_in": "r²SCAN", "starting_structure": "a calculated one from the Materials Project"}, "ground_state": {"method": "r²SCAN", "program": "dft", "energy_above_hull_meV_per_atom": 8, "magnetic_order": "none"}, "notes_on_the_results": {"notes": ["As the potential relaxes it, without DFT, the interstitial can rest in several forms. Form A is at (0.50, 0.00, 0.51), with 4 As at 2.55 to 2.58 Å, 3 Mg at 2.96 to 3.11 Å and 3 Ge at 3.06 Å. Form B, which is 0.17 eV higher, is at (0.25, 0.27, 0.38), with 6 As at 2.76 to 2.94 Å, 2 Ge at 2.77 Å and 2 Mg at 2.81 Å.", "For comparison, r²SCAN by the DFT code puts the limiting saddle 0.53 eV above the same form of the interstitial, with the same correction for the cell's size, where HSE06 has 0.48. r²SCAN's forces were already small for the interstitial, which it left as the potential had relaxed it.", "On the interstitial as the potential had relaxed it, HSE06 found forces of 0.07 eV/Å (rms), and took 1 step, which moved atoms by up to 0.04 Å. On the saddle as r²SCAN had relaxed it, HSE06 found forces of 0.03 eV/Å (rms), for which the change from relaxing, under 0.02 eV, was only estimated.", "Of 6 candidate hops, the potential has a finished band for each. With no correction for the cell's size, it has the limiting hop's top at 0.48 eV. The lowest hops that this calculation left to the potential are one from form A to form B, in which 2 atoms move together, by 2.68 and 2.46 Å, with its top at 0.63 eV; one from form A to form B, of 2.41 Å along ⟨221⟩, at 0.76 eV; one from form A to form B, of 2.64 Å along ⟨221⟩, at 0.81 eV.", "In the supercell the potential has 0.48 eV for the saddle that limits its own easiest path, and on the same structures, with no atom moved, a second potential, PET-OMat, has 0.34 eV."]}, "run_times": {"this_property": ["HSE06 single point, 6 runs: from 14 s (8 atoms, 32 k-points) to 1.8 min (65 atoms, 1 k-point, charged cell) on 16 vCPUs (AMD EPYC), summing to 8.8 min.", "r²SCAN single point, 5 runs: from 3 s (8 atoms, 32 k-points) to 49 s (65 atoms, 1 k-point, charged cell) on 4 vCPUs (AMD EPYC), summing to 2.8 min.", "The learned potential PET-MAD, relaxations and nudged elastic bands for an interstitial's hops, then single points of the smaller cell in PET-OMat (65 atoms, at least 6 paths, minima and saddles relaxed again with 321 atoms): 7.8 min on 16 vCPUs (AMD EPYC).", "The learned potential PET-MAD, finite-difference Hessian to precondition DFT's steps, 3 runs (65 atoms): 36 to 51 s each on 4 vCPUs, summing to 2.3 min.", "Together these used 4.8 vCPU-hours."]}}